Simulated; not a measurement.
{"formula": "La6PtAs2S3", "space_group": "C2/m", "property": "Bader charges", "method": {"name": "r²SCAN+rVV10, with Bader's analysis of the density", "program": "our DFT code", "known_error": "In our tests on over 100 crystals, our DFT code's and VASP's mean charges of an element differed by 0.01 e in the median, and by about 0.3 e at most, in perchlorates, where our DFT code's match a calculation with all the electrons."}, "notes": ["A Bader charge is not an oxidation state: in a salt it's usually smaller, and in an alloy it also counts how the atoms share the space.", "Our own script averages the atoms' charges, and gives any maximum of the density on a bond between two like atoms of a non-metal or metalloid to those atoms.", "Electrons between the atoms, as in an electride, count as an atom's unless the density has a maximum there.", "The values leave out spin–orbit coupling."], "caution": "The crystal's structure or ground state is in some doubt; see the notes after the results.", "structure": {"cell": {"a": 18.528, "b": 4.225, "c": 8.532, "beta": 102.96}, "sites": [["La", "4i", 0.1672, 0, 0.0831], ["La", "4i", 0.1663, 0, 0.5849], ["La", "4i", 0.4991, 0, 0.2469], ["Pt", "2a", 0, 0, 0], ["As", "4i", 0.3337, 0, 0.666], ["S", "2c", 0, 0, 0.5], ["S", "4i", 0.3316, 0, 0.1655]], "relaxed_in": "r²SCAN+rVV10", "starting_structure": "a calculated one from the Alexandria database"}, "values": {"mean_charges_e": {"La": 1.62, "Pt": -1.78, "As": -1.75, "S": -1.49}, "mean_basin_volumes_Å3": {"La": 22.6, "Pt": 34.5, "As": 33.6, "S": 29.3}}, "ground_state": {"method": "r²SCAN+rVV10", "program": "our DFT code", "energy_above_hull_meV_per_atom": 50, "magnetic_order": "ferromagnetic", "kind_of_order_is_decided_in_this_method": false}, "notes_on_the_results": {"notes": ["The remaining notes are on the crystal's structure and ground state.", "The magnetic order is undecided, since a rougher run with opposed spins, which are slight within the atomic spheres, ended near or below parallel spins and wasn't followed up. DFT often gives a metal weak moments that the real one lacks, so this one's may not be real."]}, "run_times": {"this_property": ["Our DFT code, r²SCAN+rVV10 single point with Bader charges (12 atoms, 288 k-points, spin-polarised): 84 s on 16 vCPUs (AMD EPYC)."]}}